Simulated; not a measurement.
{"formula": "C14H13CuN3OS", "space_group": "P-1", "property": "orbital make-up of the electronic states", "method": {"name": "r²SCAN+rVV10, with Löwdin's projections of the states", "program": "our DFT code", "known_error": "In our tests on 61 crystals, our DFT code and VASP agreed within 0.05 eV on a centre and 1 point on a share nine times in ten, but another choice of orbitals often changes a share by 10 to 60% of itself, and typically moves a centre by 0.1 eV, or by 0.3 for an early metal's d and 0.7 for a metal's p."}, "notes": ["Our DFT code projects the states on free atoms' orbitals, made orthogonal by Löwdin's method, and our own script averages over energy, so counts and shares are approximate.", "A shell's centre is the mean energy of the middle 80% of its filled states, over all its element's atoms, and its marks are the means around their 10% and 90% points. Its count includes its share of the bonds, so a formally empty shell has one too.", "Energies are from the valence-band top, and states are counted down to −12 eV. A shell may have gaps between its marks, so its centre is a mean and needn't be a level. Weight in a distant band can pull a mark far out, and the centre too.", "The shares of the highest filled and the lowest empty state are means over any states that are degenerate with them. Those within 0.3 eV can differ, since a flatter band nearby can outweigh that state.", "The rest of the states lies in shells that aren't named, such as most elements' outer s, or in no orbital, as between the atoms. Most metals' empty p shells aren't projected on, so their neighbours' counts and shares take in part of that weight.", "The remaining notes are on the crystal's structure and ground state.", "r²SCAN binds monovalent Cu in oxides too weakly against divalent Cu and the metal, by about 0.1 eV for each Cu atom in our test against measurement. So it makes Cu₂O unstable against CuO and Cu, though the real one is stable.", "Without a U, the gap in r²SCAN+rVV10 of a compound with moments on an open d shell can be several times too narrow.", "r²SCAN+rVV10 can choose the wrong magnetic order, or give one to a crystal that really has none."], "caution": "Some of these results are doubtful; see the notes after them.", "structure": {"cell": {"a": 7.666, "b": 8.191, "c": 10.42, "alpha": 92.48, "beta": 97.89, "gamma": 90.14}, "sites": [["N", "2i", 0.1127, 0.1746, 0.0093], ["N", "2i", 0.2205, 0.972, 0.2807], ["N", "2i", 0.2609, 0.8212, 0.0551], ["H", "2i", 0.0092, 0.529, 0.8288], ["H", "2i", 0.251, 0.5065, 0.3382], ["H", "2i", 0.2634, 0.6965, 0.0561], ["H", "2i", 0.2469, 0.854, 0.9606], ["H", "2i", 0.2881, 0.3901, 0.7948], ["H", "2i", 0.3067, 0.2191, 0.6021], ["H", "2i", 0.3123, 0.0893, 0.4518], ["H", "2i", 0.3873, 0.8012, 0.7385], ["H", "2i", 0.3941, 0.6266, 0.5415], ["H", "2i", 0.3879, 0.7728, 0.3067], ["H", "2i", 0.4365, 1.0167, 0.1012], ["H", "2i", 0.4964, 0.9663, 0.3346], ["H", "2i", 0.4608, 0.1762, 0.8825], ["Cu", "2i", 0.0527, 0.9177, 0.1324], ["C", "2i", 0.0155, 0.4516, 0.7425], ["C", "2i", 0.0354, 0.25, 0.5159], ["C", "2i", 0.0386, 0.1475, 0.3997], ["C", "2i", 0.1169, 0.8731, 0.6913], ["C", "2i", 0.1232, 0.6693, 0.4629], ["C", "2i", 0.1292, 0.5687, 0.3506], ["C", "2i", 0.1725, 0.3732, 0.7225], ["C", "2i", 0.1822, 0.2762, 0.6124], ["C", "2i", 0.1975, 0.0681, 0.3787], ["C", "2i", 0.2233, 0.271, 0.0504], ["C", "2i", 0.2724, 0.7894, 0.6654], ["C", "2i", 0.2747, 0.6916, 0.5568], ["C", "2i", 0.3913, 0.8979, 0.2732], ["C", "2i", 0.4209, 0.8925, 0.132], ["O", "2i", 0.1306, 0.9618, 0.7985], ["S", "2i", 0.38, 0.3969, 0.1064]], "relaxed_in": "r²SCAN+rVV10", "starting_structure": "a measured one from the Crystallography Open Database"}, "values": {"filled_shells": {"N 2p": {"electrons_per_atom": 3.8, "centre_eV": -5.27, "lower_mark_eV": -8.9, "upper_mark_eV": -1.1}, "H 1s": {"electrons_per_atom": 0.7, "centre_eV": -6.37, "lower_mark_eV": -10.3, "upper_mark_eV": -3.5}, "Cu 3d": {"electrons_per_atom": 9.3, "centre_eV": -2.63, "lower_mark_eV": -5.1, "upper_mark_eV": -1.2}, "C 2p": {"electrons_per_atom": 2.7, "centre_eV": -5.4, "lower_mark_eV": -9.6, "upper_mark_eV": -1.7}, "O 2p": {"electrons_per_atom": 4.7, "centre_eV": -4.29, "lower_mark_eV": -8.3, "upper_mark_eV": -0.9}, "S 3p": {"electrons_per_atom": 4.3, "centre_eV": -2.45, "lower_mark_eV": -6.2, "upper_mark_eV": -0.7}}, "shares_within_0.3_eV_of_the_valence_band_top_percent": {"C 2p": 34, "N 2p": 21, "Cu 3d": 17, "O 2p": 16, "S 3p": 4, "H 1s": 3, "the rest": 5}, "shares_within_0.3_eV_of_the_conduction_band_bottom_percent": {"Cu 3d": 54, "N 2p": 19, "O 2p": 9, "C 2p": 4, "H 1s": 3, "S 3p": 1, "the rest": 10}, "shares_of_the_highest_filled_state_percent": {"C 2p": 55, "O 2p": 17, "N 2p": 15, "S 3p": 5, "Cu 3d": 5, "H 1s": 1, "the rest": 2}, "shares_of_the_lowest_empty_state_percent": {"Cu 3d": 55, "N 2p": 18, "O 2p": 9, "C 2p": 4, "H 1s": 3, "S 3p": 1, "the rest": 11}, "other_spins_edge_below_the_valence_band_top_eV": 0.07, "other_spins_edge_above_the_conduction_band_bottom_eV": 0.74, "top_and_bottom_have_opposite_spins": false}, "ground_state": {"method": "r²SCAN+rVV10", "program": "our DFT code", "energy_above_hull_meV_per_atom": 199, "magnetic_order": "ferromagnetic", "kind_of_order_is_decided_in_this_method": false}, "notes_on_the_results": {"notes": ["What a shell has below the lowest energy that is counted, as in the 2s bands of N, O and F, is left out, so its count can be short. That limit may run through a band here, so the marks and centres of H 1s may depend on it.", "The remaining notes are on the crystal's structure and ground state.", "The magnetic order is undecided, since the lowest states are too close to rank with confidence.", "The gap depends on the order: in r²SCAN+rVV10 and on the same k-points, another state, with opposed spins and no net moment, has a gap that is 0.07 eV wider."]}, "run_times": {"this_property": ["Our DFT code, r²SCAN+rVV10 single point with density of states (66 atoms, 36 k-points, 336-point k-mesh for the density of states, spin-polarised): 8.8 min on 16 vCPUs (Intel Xeon)."]}}